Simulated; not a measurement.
{"formula": "C13H9Fe2NO6S", "space_group": "P-1", "property": "relaxed structure and formation energy", "method": {"name": "r²SCAN+rVV10", "program": "dft", "known_error": "On molecular and organic crystals with hydrogen in our tests, none with a Hubbard U, it put 14 formation energies 0.1 eV per atom below their measured enthalpies, and made volumes 5% too small, on average. Its competing phases and elements may have used any of our builds. Put on one zero, their energies agreed within 0.13 meV per atom in nine of ten, but about one magnetic run in fifty ended in another state."}, "notes": ["The hull is built from a list of measured and predicted phases of these elements, in the same method. Most of those were relaxed by a learned potential and then loosely by DFT, which in a few left the potential's cell as it was.", "In our tests the cohesive energies of 22 transition metals missed by 0.4 eV per atom on average, and a compound carries its elements' errors in proportion.", "The formation energy leaves out zero-point energy, which matters with so much hydrogen.", "The cohesive energy is relative to free atoms, and not to free molecules.", "An organic compound can lie far above the hull and still keep, since its bonds change only over high barriers.", "The groups are judged by their atoms' distances, and leave out bonds to metals.", "A label such as H1 counts that element's sites, in the structure's order.", "Our list of phases has no other structure of this formula, so none was compared.", "In a crystal of molecules, the gap in r²SCAN+rVV10 was typically 35 to 45% narrower than by G₀W₀ in our tests."], "structure": {"cell": {"a": 7.774, "b": 8.133, "c": 12.375, "alpha": 97.61, "beta": 94.07, "gamma": 108.63}, "sites": [["N", "2i", 0.0637, 0.2098, 0.3], ["H", "2i", 0.0367, 0.3907, 0.425], ["H", "2i", 0.0346, 0.0637, 0.9167], ["H", "2i", 0.1417, 0.8898, 0.155], ["H", "2i", 0.1561, 0.2261, 0.7441], ["H", "2i", 0.1902, 0.8266, 0.4897], ["H", "2i", 0.2892, 0.1446, 0.5744], ["H", "2i", 0.3029, 0.6751, 0.0507], ["H", "2i", 0.4089, 0.7985, 0.1799], ["H", "2i", 0.4534, 0.2391, 0.9248], ["Fe", "2i", 0.2384, 0.3998, 0.2293], ["Fe", "2i", 0.5056, 0.2826, 0.2193], ["C", "2i", 0.0089, 0.0392, 0.2532], ["C", "2i", 0.0093, 0.7474, 0.6094], ["C", "2i", 0.08, 0.9919, 0.1489], ["C", "2i", 0.0722, 0.4831, 0.1818], ["C", "2i", 0.117, 0.0911, 0.703], ["C", "2i", 0.1358, 0.8693, 0.5622], ["C", "2i", 0.1907, 0.0456, 0.6096], ["C", "2i", 0.3361, 0.5514, 0.3491], ["C", "2i", 0.3389, 0.5664, 0.6741], ["C", "2i", 0.3545, 0.817, 0.8532], ["C", "2i", 0.4172, 0.5384, 0.1527], ["C", "2i", 0.433, 0.1291, 0.3066], ["C", "2i", 0.4219, 0.7043, 0.1118], ["O", "2i", 0.0296, 0.4524, 0.8505], ["O", "2i", 0.2332, 0.4651, 0.6077], ["O", "2i", 0.2612, 0.8803, 0.8981], ["O", "2i", 0.3832, 0.0274, 0.3639], ["O", "2i", 0.4041, 0.6551, 0.4264], ["O", "2i", 0.453, 0.5176, 0.8661], ["S", "2i", 0.2414, 0.1793, 0.1052]], "relaxed_in": "r²SCAN+rVV10", "before_relaxation": {"source": "a measured one from the Crystallography Open Database", "space_group": "P-1", "cell": {"a": 8.034, "b": 8.357, "c": 12.834, "alpha": 98.67, "beta": 93.13, "gamma": 110}, "sites": [["N", "2i", 0.0571, 0.2103, 0.2977], ["H", "2i", 0.0273, 0.3673, 0.4202], ["H", "2i", 0.0325, 0.0555, 0.9053], ["H", "2i", 0.1193, 0.9068, 0.1568], ["H", "2i", 0.1553, 0.2016, 0.7368], ["H", "2i", 0.1743, 0.8351, 0.5037], ["H", "2i", 0.2685, 0.1251, 0.5827], ["H", "2i", 0.3329, 0.6642, 0.0545], ["H", "2i", 0.4072, 0.7755, 0.1679], ["H", "2i", 0.461, 0.2589, 0.9107], ["Fe", "2i", 0.2313, 0.3967, 0.2284], ["Fe", "2i", 0.489, 0.2821, 0.221], ["C", "2i", 0.0013, 0.0418, 0.2521], ["C", "2i", 0.0101, 0.7485, 0.6121], ["C", "2i", 0.0678, 0.9946, 0.1497], ["C", "2i", 0.0694, 0.4792, 0.1811], ["C", "2i", 0.1198, 0.0861, 0.7042], ["C", "2i", 0.1309, 0.869, 0.5657], ["C", "2i", 0.1868, 0.041, 0.6125], ["C", "2i", 0.3269, 0.5552, 0.3441], ["C", "2i", 0.3544, 0.5703, 0.6727], ["C", "2i", 0.3723, 0.8205, 0.8513], ["C", "2i", 0.4126, 0.5316, 0.1554], ["C", "2i", 0.415, 0.1292, 0.3052], ["C", "2i", 0.4239, 0.6926, 0.113], ["O", "2i", 0.0263, 0.4597, 0.8492], ["O", "2i", 0.2522, 0.4755, 0.6068], ["O", "2i", 0.2877, 0.8847, 0.8953], ["O", "2i", 0.3681, 0.0314, 0.36], ["O", "2i", 0.3928, 0.6627, 0.416], ["O", "2i", 0.4612, 0.5222, 0.8599], ["S", "2i", 0.233, 0.1762, 0.1086]]}}, "values": {"formation_energy_eV_per_atom": -0.342, "energy_above_hull_meV_per_atom": 296, "cohesive_energy_eV_per_atom": 5.22, "band_gap_eV": 2.46, "gap_is_direct": true, "least_direct_gap_eV": 2.46, "density_g_per_cm3": 1.91, "volume_Å3_per_atom": 11.4, "magnetic_order": "none", "covalent_groups_of_non_metals_per_formula_unit": {"C6H6NS": 1, "C2H3O": 1, "CO": 5}, "dimensions_of_bonding": 0, "is_polar": false, "nearest_neighbours_Å": {"H–C": 1.08, "C–O": 1.15, "N–C": 1.35, "Fe–C": 1.74, "C–S": 1.81}, "neighbours": {"N": "2 C at 1.35 Å (118° apart) and 1 Fe at 2.05 Å", "H1, H2, H3, H4, H5, H6, H7, H8 and H9": "1 C at 1.08 to 1.10 Å", "Fe1": "3 C (1 at 1.74, 1 at 1.75 and 1 at 1.89 Å), 1 N at 2.05 Å, 1 S at 2.21 Å and 1 Fe at 2.55 Å [distorted FeC₃NS square pyramid]", "Fe2": "3 C (1 at 1.74, 1 at 1.76 and 1 at 1.78 Å), 1 O at 2.01 Å, 1 S at 2.26 Å and 1 Fe at 2.55 Å", "C1": "1 N at 1.35 Å and 2 C at 1.39 and 1.49 Å", "C2": "1 H at 1.08 Å, 1 N at 1.35 Å and 1 C at 1.38 Å (N–C–C 123°)", "C3": "2 H at 1.09 and 1.10 Å (106° apart), 1 C at 1.49 Å and 1 S at 1.81 Å (C–C–S 113°)", "C4, C8, C9, C10 and C12": "1 O at 1.15 to 1.16 Å and 1 Fe at 1.74 to 1.78 Å (O–C–Fe 176 to 179°)", "C5, C6 and C7": "1 H at 1.08 Å and 2 C at 1.38 to 1.39 Å (C–C–C 118 to 120°)", "C11": "1 O at 1.26 Å, 1 C at 1.49 Å (O–C–C 117°) and 1 Fe at 1.89 Å", "C13": "3 H at 1.09 Å and 1 C at 1.49 Å", "O1, O2, O3, O4 and O5": "1 C at 1.15 to 1.16 Å", "O6": "1 C at 1.26 Å and 1 Fe at 2.01 Å (C–O–Fe 103°)", "S": "1 C at 1.81 Å and 2 Fe at 2.21 and 2.26 Å"}, "lowest_mixture_of_other_formulas": [{"formula": "C", "share_of_atoms": 0.393}, {"formula": "(NH4)2CO3·H2O", "space_group": "Pnma", "share_of_atoms": 0.221, "formation_energy_eV_per_atom": -0.855, "structure_is_from": "OQMD"}, {"formula": "H2O", "space_group": "R-3", "share_of_atoms": 0.195, "formation_energy_eV_per_atom": -1.067, "structure_is_from": "the Materials Project"}, {"formula": "Fe2O3", "space_group": "R-3c", "share_of_atoms": 0.117, "formation_energy_eV_per_atom": -1.735, "structure_is_from": "the Materials Project"}, {"formula": "NH4FeS2", "space_group": "C2/m", "share_of_atoms": 0.042, "formation_energy_eV_per_atom": -0.474, "structure_is_from": "our own calculations"}, {"formula": "FeS2", "space_group": "Pnnm", "share_of_atoms": 0.031, "formation_energy_eV_per_atom": -0.57, "structure_is_from": "the Materials Project"}], "energy_above_that_mixture_meV_per_atom": 296}, "measured": ["Measured at an unlisted temperature: a = 8.034 Å, b = 8.357 Å, c = 12.834 Å, α = 98.67°, β = 93.13° and γ = 110.00° (Long et al., Dalton transactions, 2012; COD 7019868). The relaxed volume is 8.3% smaller. In the measured cell, the relaxed fractional coordinates put every atom but H within 0.21 Å of its measured place, and every H within 0.29 Å. A measured place of H is often rough, above all where it was found with X-rays, which hardly see H and put it too near the atom that it is bonded to."], "notes_on_the_results": {"notes": ["DFT reaches this structure both by itself and after a learned potential has taken the relaxation's first steps. No distortion of lower symmetry was looked for, except any that an order of spins or orbitals brings, so the crystal may be unstable against one.", "Its volume ends 8% smaller than in the measured structure from which it began. The calculation leaves out thermal and zero-point expansion.", "The strongest bonds, judged by their lengths, form separate Fe₂C₁₃O₆NH₉S groups, and the shortest contact between those is H–O at 2.42 Å. Between atoms other than H it is C–O at 3.00 Å.", "The formation energy is relative to N₂ molecules, H₂ molecules, ferromagnetic bcc Fe, graphite, O₂ molecules and orthorhombic S₈.", "The FeS₂ in the mixture lies 7 meV per atom below its usual form, which is in space group Pa-3 (COD 7700358).", "No moments survive from a start with parallel spins.", "The band gap is direct, at a point near k = (0.42, −0.53, 0.41). The valence bands are as high at a point near k = (0.24, −0.51, 0.48), to within 0.01 eV. The conduction bands are as low at the zone-boundary point k = (0.5, −0.5, 0.5), to within 0.01 eV. Here k is in the reciprocal axes of the conventional cell."]}, "run_times": {"relaxation_and_ground_state": ["The learned potential PET-OMat, first guess at the structure, which DFT may not use (64 atoms): 30 s on 4 vCPUs (Intel Xeon).", "r²SCAN+rVV10 single point, 2 runs (64 atoms, 18 k-points, spin-polarised): 22 to 33 s each on 16 vCPUs.", "r²SCAN+rVV10 relaxation, 4 runs (64 atoms): from 11 s (18 k-points, 2 steps) to 58 s (18 k-points, 16 steps) on 16 vCPUs, summing to 2.5 min.", "r²SCAN+rVV10 single point with band energies, 3 runs (64 atoms, 18 k-points): from 17 s (bands at 39 k-points) to 33 s (bands at 30 k-points) on 16 vCPUs, summing to 72 s.", "Together these used 76 vCPU-minutes."]}}